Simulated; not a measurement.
{"property": "XPS core-level shifts at a defect", "host": "β-Si₃N₄", "formula": "Si3N4", "space_group": "P6_3/m", "defect": "an interstitial Ag", "symbol": "Ag_i(-1)", "charge": -1, "series": ["Core-level shifts of Ag in β-Si₃N₄", "Core-level shifts of the host's atoms around an interstitial guest in β-Si₃N₄"], "method": "Every value is calculated by DFT, and not measured, in the plane-wave PAW program VASP 6.6.1. The cell has 168 sites, on a lattice from r²SCAN in our DFT code, with one mean-value k-point, a cutoff of 410 eV and the PAW files Ag, N and Si_GW. The start is the lowest state of this charge in an earlier search of many sites, shapes and spins, in r²SCAN and HSE06. Its relaxation is in the meta-GGA r²SCAN, as a closed shell. That state's bonds, charges and core levels are used to choose at most three atoms, within 5.5 Å of the defect. On that structure, r²SCAN, the screened hybrid HSE06 and the GGA PBEsol give each one's binding energy as the difference of two total energies (ΔSCF), without and with a whole core hole. Its electron leaves the cell, the valence electrons relax, and the atoms and the other core electrons are held. The hole has no spin, and there is no spin–orbit coupling. Such an energy holds a constant of the PAW file, so only its shift is given, from a reference in the same supercell. Our own code aligns each cell with the perfect one by its far atoms' core levels, and takes out the potential of a charged defect's images, as Kumagai and Oba's point charges (Phys. Rev. B 89, 195205) in the crystal's calculated static permittivity. Bader charges are from critic2, with the smooth valence density summed in the whole density's basins, so they can differ from all-electron ones. The warm-ups start from neutral atoms' density, which in a charged cell draws a harmless warning from VASP's mixer (BRMIX).", "definitions": "A positive shift is to a higher binding energy. It's that between two peaks of one sample, with one Fermi level, in the limit of few defects. A defect that moves the Fermi level also moves all the peaks together, which isn't counted. A charged defect's own potential is counted, with no screening by free carriers or by a nearby defect of the other sign. The initial-state part is from the Kohn–Sham core level in the ground state, and the screening part is the rest, which is negative where the electrons screen the hole better than at the reference. The final state is the one that an SCF with a closed shell reached, and there are no satellites, widths or intensities. Few atoms lie beside a dilute defect, so a shift doesn't show that its peak could be seen. A small v is a vacancy.", "lab_check": "This method missed its lab check, whose mark was a mean miss of 25%. On 36 shifts of a host's atom with one or two known bonds changed, r²SCAN's mean miss was 0.63 eV, or 56% of the measured shifts' mean size (59% in HSE06 and 52% in PBEsol). Of the 34 that were measured at 0.3 eV or more, it gave 33 the right sign and 1 almost no shift, but it gave the smaller shift of Si–H in silicon the wrong sign. All are lines of O, C, Si, Ge or As, so no metal's line was checked, and none was measured at a lone defect in a bulk crystal. They are of the same bond at a surface, at an interface or in a film, where its strain, screening and charge differ. Our shift was too large in 13 of the 14 where our defect was charged (mostly O–H), and too small in 15 of the 22 where it was neutral. On 6 shifts between two forms of a guest, mostly in heavily doped or implanted samples, r²SCAN's mean miss was 2.55 eV (89%), with every sign right. Most of that miss is from two shifts in SiO₂ between forms of opposite charge, which it made about 2.5 times too large.", "known_error": "In our tests in r²SCAN, a cell about twice as large moved 35 shifts at 16 charged defects by a mean 0.02 eV (1.5% of their mean size) and at most 0.08, and 12 shifts at 6 neutral ones by a mean 0.04 eV (6%) and at most 0.15, at a deep defect in silicon. A cutoff of 600 eV with harder PAW files for the light elements moved 20 shifts by a mean 0.01 eV (0.7%). Like atoms' core levels in the perfect cells differ by up to 0.04 eV, and mostly by under 0.01, so a shift of under 0.1 eV means little. Searching 47 defects again, with three times the random moves, found a state that was over 0.1 eV lower at 5 of their 154 stable charges (3%), all in oxides.", "notes": ["A list of an atom's neighbours stops at twelve or fourteen, and may skip mere contacts, so more atoms can lie within its range of lengths.", "In our tests on a few gas molecules, the frozen core of this PAW file for Si made Si 2p shifts about 10% larger than all-electron ΔSCF's in PySCF with bonds to F or Cl, and about 20% with bonds to O."], "lines": [{"line": "Ag 3d", "atom": "Ag1", "which": "the defect's own Ag", "neighbours_in_r²SCAN": "5 Si at 2.51 to 3.08 Å and 9 N at 2.52 to 2.97 Å", "Bader_charge_in_r²SCAN_e": -0.47, "against": "the line of Ag_Si(-3) in the same crystal", "shift_eV": {"r²SCAN": 2.52, "HSE06": 2.42, "PBEsol": 2.22}, "agreement_between_methods": "The three methods agree on the sign. They span 0.30 eV, or 13% of their mean size.", "parts_in_r²SCAN_eV": {"initial_state": 2.65, "screening": -0.13}, "alignment_and_images_included_in_r²SCAN_eV": 0.98, "reference_sites_in_r²SCAN": [{"neighbours": "4 N at 2.08 to 2.24 Å", "Bader_charge_e": 0.48}]}, {"line": "N 1s", "atom": "N17", "which": "of the N at and around the defect, the one with the largest initial-state shift, which is on or near a site of its own, 4.3 Å from the nearest part of the defect", "neighbours_in_r²SCAN": "3 Si at 1.72 to 1.83 Å", "Bader_charge_in_r²SCAN_e": -2.29, "against": "the line of N on the same kind of site in the perfect crystal", "shift_eV": {"r²SCAN": -0.83, "HSE06": -0.84, "PBEsol": -0.78}, "shift_from_the_mean_line_of_all_its_sites_eV": {"r²SCAN": -1.14, "HSE06": -1.14, "PBEsol": -1.07}, "agreement_between_methods": "The three methods agree on the sign. They span 0.06 eV, or 7% of their mean size.", "parts_in_r²SCAN_eV": {"initial_state": -0.72, "screening": -0.11}, "alignment_and_images_included_in_r²SCAN_eV": -0.22, "reference_sites_in_r²SCAN": [{"share": 0.75, "neighbours": "3 Si at 1.73 to 1.74 Å", "Bader_charge_e": -2.31, "shift_from_the_mean_eV": 0.1}, {"is_this_atom's": true, "share": 0.25, "neighbours": "3 Si at 1.73 Å", "Bader_charge_e": -2.31, "shift_from_the_mean_eV": -0.3}]}, {"line": "Si 2p", "atom": "Si2", "which": "of the Si at and around the defect, the one with the largest initial-state shift, which is on or near a site of its own, 2.5 Å from the nearest part of the defect", "neighbours_in_r²SCAN": "4 N at 1.78 to 1.83 Å", "Bader_charge_in_r²SCAN_e": 2.89, "against": "the line of Si in the perfect crystal", "shift_eV": {"r²SCAN": -1.16, "HSE06": -1.17, "PBEsol": -1.02}, "agreement_between_methods": "The three methods agree on the sign. They span 0.15 eV, or 13% of their mean size.", "parts_in_r²SCAN_eV": {"initial_state": -0.58, "screening": -0.58}, "alignment_and_images_included_in_r²SCAN_eV": -0.25, "reference_sites_in_r²SCAN": [{"neighbours": "4 N at 1.73 to 1.74 Å", "Bader_charge_e": 3.08}]}], "structure_in_r²SCAN": {"shape": "One Ag lies between the sites, with 3 Si at 2.51 to 2.69 Å and 9 N at 2.52 to 2.97 Å.", "largest_force_eV_per_Å": 0.03, "triplet_above_the_closed_shell_at_this_structure_and_k_point_eV": 1.86, "nearest_and_most_shifted_atoms": {"columns": "atom, x, y and z (Å from the defect's middle), Bader charge (e), and initial-state shift (eV; Ag 3d, N 1s and Si 2p) from its own site in the perfect crystal, or for one of the defect's own atoms from its reference", "rows": ["Ag1 0.000 0.000 0.000 -0.47 +2.65", "Si2 0.218 -2.497 0.008 +2.89 -0.58", "N3 -1.056 2.290 0.009 -2.29 -0.14", "N4 2.634 -0.220 0.008 -2.30 -0.34", "Si5 -2.397 1.125 0.009 +3.04 -0.24", "Si6 2.236 1.502 0.009 +3.05 -0.25", "N7 -1.558 -2.237 0.008 -2.29 -0.66", "N8 1.424 2.033 -1.449 -2.31 -0.28", "N9 1.424 2.032 1.468 -2.31 -0.28", "N10 -2.485 0.180 -1.460 -2.31 -0.37", "N11 -2.483 0.180 1.477 -2.31 -0.37", "N12 1.153 -2.293 -1.493 -2.31 -0.66", "N13 1.149 -2.289 1.509 -2.31 -0.66", "Si14 -0.189 2.710 -1.448 +3.08 -0.24", "Si15 -2.233 -1.558 -1.441 +3.07 -0.40", "Si16 -0.189 2.708 1.465 +3.08 -0.24", "N17 0.032 -4.315 0.010 -2.29 -0.72", "N18 -3.828 -2.211 -1.479 -2.31 -0.48", "N19 -3.828 -2.210 1.494 -2.31 -0.48", "N20 2.836 -4.432 0.006 -2.32 -0.50"]}, "references": {"Ag_Si(-3)": "One Ag lies on a 4-fold site of Si, with 4 N at 2.08 to 2.24 Å."}, "primitive_cell_Å": ["0.0000 0.0000 -2.9061", "3.8027 -6.5865 0.0000", "-7.6055 0.0000 0.0000"], "supercell_matrix": [[0, 2, 1], [0, 1, -1], [-4, -1, 0]], "nearest_image_Å": 13.2}, "run_times": ["r²SCAN relaxation in VASP, with core levels and a triplet's single point, 2 runs (168 to 169 atoms): 706 to 1,208 s each on 16 vCPUs (AMD EPYC, Intel Xeon).", "r²SCAN relaxation of the perfect cell in VASP, with core levels and Bader charges (168 atoms): 447 s on 16 vCPUs (AMD EPYC).", "r²SCAN single points without a core hole and with each, in VASP, from a semilocal warm-up, 4 runs (168 to 169 atoms): 361 to 1,438 s each on 16 vCPUs (AMD EPYC, Intel Xeon).", "HSE06 single point without a core hole, in VASP, from a semilocal warm-up, 3 runs (168 to 169 atoms): 684 to 957 s each on 16 vCPUs (AMD EPYC, Intel Xeon).", "HSE06 single point with a core hole, in VASP, from a semilocal warm-up, 7 runs (168 to 169 atoms): 577 to 1,051 s each on 16 vCPUs (AMD EPYC, Intel Xeon).", "PBEsol single points without a core hole and with each, in VASP, from a semilocal warm-up, 4 runs (168 to 169 atoms): 148 to 681 s each on 16 vCPUs (AMD EPYC, Intel Xeon).", "PBEsol single point without a core hole, in VASP, from a semilocal warm-up (168 atoms): 168 s on 16 vCPUs (AMD EPYC).", "r²SCAN single point in VASP, and its Bader charges in critic2, 3 runs (168 to 169 atoms): 255 to 330 s each on 16 vCPUs (AMD EPYC, Intel Xeon)."]}